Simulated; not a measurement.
{"formula": "Sr4AuSb2", "space_group": "R-3m", "property": "plasma frequency and Fermi velocity", "method": {"name": "r²SCAN+rVV10", "program": "The DFT code and BoltzTraP2 26.3.1", "known_error": "In our tests on 28 metals, its plasma frequencies missed the measured ones by 13% in the median and were mostly too high, most of all in the magnets Fe and FeSn, at 1.7 and 2.6 times the measured."}, "notes": ["BoltzTraP2 interpolated the bands from 266 irreducible k-points. The sums over the Fermi surface are at 300 K, without spin–orbit coupling. The plasma frequency is Drude's, unscreened. All electrons are taken to have one mean free path λ, which isn't calculated. Correlations that make electrons heavier are left out."], "values": {"plasma_frequency_eV": 2.34, "rms_fermi_velocity_1e5_m_per_s": 4.22, "resistivity_times_mean_free_path_1e-16_ohm_m2": 38.9, "lowest_plasma_frequency_eV": 2.27, "highest_plasma_frequency_eV": 2.48, "resistivity_times_mean_free_path_along_best_axis_1e-16_ohm_m2": 36.6, "resistivity_times_mean_free_path_along_worst_axis_1e-16_ohm_m2": 40.2}, "structure": {"cell": {"a": 5.517, "c": 27.21}, "sites": [["Sr", "6c", 0, 0, 0.1221], ["Sr", "6c", 0, 0, 0.3716], ["Au", "3a", 0, 0, 0], ["Sb", "6c", 0, 0, 0.246]], "relaxed_in": "r²SCAN+rVV10", "starting_structure": "a calculated one from the Alexandria database"}, "ground_state": {"method": "r²SCAN+rVV10", "program": "dft", "energy_above_hull_meV_per_atom": 78, "magnetic_order": "none"}, "notes_on_the_results": {"notes": ["The plasma frequency is 2.27 eV in the ab plane and 2.48 along c, with a root mean square of 2.34. On their own k-mesh, these sums have 0.40 states per eV and atom at the Fermi level.", "The resistivity times λ is 40.2 × 10⁻¹⁶ Ω m² in the ab plane and 36.6 along c, with a harmonic mean of 38.9.", "The remaining notes are on the crystal's structure and ground state.", "Spin–orbit coupling takes the ground state's density of states at the Fermi level from 0.40 to 0.54 per eV per atom."]}, "run_times": {"this_property": ["r²SCAN+rVV10 single point with band energies (7 atoms, 196 k-points, bands at 42 k-points): 13 s on 4 vCPUs (AMD EPYC).", "r²SCAN+rVV10 single point with band energies, 4 runs (7 atoms, 196 k-points): from 8 s (bands at 98 k-points) to 15 s (bands at 266 k-points) on 16 vCPUs (AMD EPYC), summing to 48 s.", "BoltzTraP2, band interpolation and Boltzmann transport, 3 runs (7 atoms, 3 bands): from 2 s (42 irreducible k-points) to 3 s (266 irreducible k-points) on 4 vCPUs (AMD EPYC), summing to 7 s.", "Together these used 14 vCPU-minutes."]}}